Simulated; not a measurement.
{"formula": "Mn3Pd4Zn", "space_group": "I4/mmm", "property": "magnetic ground state among collinear orders", "method": {"name": "r²SCAN", "program": "dft", "known_error": "On metals of V to Ni other than oxides and halides in our tests, it told rightly whether a magnet has a net moment or is an antiferromagnet in 82 of 96, made strong magnets' net moments 14% too large on average, and gave moments to 13 of 22 that have no magnetic order. Its competing phases and elements may have used any of our builds. Put on one zero, their energies agreed within 0.13 meV per atom in nine of ten, but about one magnetic run in fifty ended in another state."}, "notes": ["The moments are spins alone, and a site's is that within a sphere whose radius is about 0.4 of its atom's shortest bond.", "A label such as Mn1 counts that element's sites, in the structure's order.", "Plain r²SCAN's moments in the antiferromagnetic metals that we tested were about right where the measured ones are large, but 1 to 2 μB too high where those are about 2 μB or less. Plain r²SCAN also gives moments, small or large, to many metals that have no magnetic order.", "r²SCAN's large moments on Mn made several metals' volumes over 5% too large in our tests."], "caution": "Some of these results are doubtful; see the notes after them.", "values": {"magnetic_order": "antiferromagnetic", "kind_of_order_is_decided_in_this_method": true, "net_moment_μB_per_formula_unit": 0.0, "site_moments_μB": {"Mn1": [4.14, -4.14], "Mn2": [4.12, -4.12], "Pd": [0.11, -0.11]}, "list_of_orders": [{"order": "the ground state's order (spins opposed in all of the Mn2–Mn2 pairs at 2.93 Å, none of the Mn1–Mn2 pairs at 3.42 Å and none of the Mn1–Mn1 pairs at 4.15 Å)", "energy_meV_per_magnetic_atom": -117}, {"order": "spins opposed in all of the Mn2–Mn2 pairs at 2.93 Å, all of the Mn1–Mn2 pairs at 3.42 Å and none of the Mn1–Mn1 pairs at 4.15 Å", "energy_meV_per_magnetic_atom": -59}, {"order": "spins opposed in all of the Mn2–Mn2 pairs at 2.93 Å, half of the Mn1–Mn2 pairs at 3.42 Å and none of the Mn1–Mn1 pairs at 4.15 Å", "energy_meV_per_magnetic_atom": -40}, {"order": "parallel spins", "energy_meV_per_magnetic_atom": 0}]}, "structure": {"cell": {"a": 4.056, "c": 14.152}, "sites": [["Mn", "2a", 0, 0, 0], ["Mn", "4e", 0, 0, 0.2507], ["Pd", "8g", 0, 0.5, 0.123], ["Zn", "2b", 0, 0, 0.5]], "relaxed_in": "r²SCAN", "starting_structure": "a calculated one from the Alexandria database"}, "ground_state": {"method": "r²SCAN", "program": "dft", "energy_above_hull_meV_per_atom": 5}, "notes_on_the_results": {"notes": ["By their coarse meshes of k-points, the list's energies can be several meV off.", "Spins are opposed in all of the Mn2–Mn2 pairs at 2.87 Å and in none of the Mn1–Mn2 pairs at 3.55 Å. The spins form alternating (100) layers, 2.0 Å apart.", "This is the lowest state found from nine collinear starts. The list's distances and energies, per Mn, are from rougher runs with fewer k-points, on the structure relaxed from parallel spins. With the two compared states relaxed and with the full k-points, this state lies 137 meV per Mn below parallel spins. The list leaves out further states, from −28 up."]}}